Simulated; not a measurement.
{"formula": "La2PdIn3", "space_group": "Pmm2", "property": "orbital make-up of the electronic states", "method": {"name": "r²SCAN, with Löwdin's projections of the states", "program": "our DFT code", "known_error": "In our tests on 61 crystals, our DFT code and VASP agreed within 0.05 eV on a centre and 1 point on a share nine times in ten, but another choice of orbitals often changes a share by 10 to 60% of itself, and typically moves a centre by 0.1 eV, or by 0.3 for an early metal's d and 0.7 for a metal's p."}, "notes": ["Our DFT code projects the states on free atoms' orbitals, made orthogonal by Löwdin's method, and our own script averages over energy, so counts and shares are approximate.", "A shell's centre is the mean energy of the middle 80% of its filled states, over all its element's atoms, and its marks are the means around their 10% and 90% points. Its count includes its share of the bonds, so a formally empty shell has one too.", "Energies are from the Fermi level, and states are counted down to −12 eV, or −17 for La 5d, In 5s and In 5p. A shell may have gaps between its marks, so its centre is a mean and needn't be a level. Weight in a distant band can pull a mark far out, and the centre too.", "Densities of states are of both spins, and are converged to about 5%, except beside narrow peaks and in dips. Those at the Fermi level are averaged over about 0.1 eV, so beside a steep edge they take in its tail.", "The rest of the states lies in shells that aren't named, such as most elements' outer s, or in no orbital, as between the atoms. Most metals' empty p shells aren't projected on, so their neighbours' counts and shares take in part of that weight.", "The d shell of La is wide enough to take in part of the neighbours' states, so its weight in the filled states and at the Fermi level can be too high.", "The f shell of La is empty in the free atom, so its count is mixed in from other states, and its weight in the filled states and at the Fermi level depends much on the projection.", "These states are calculated without spin–orbit coupling, which would split In 5p."], "structure": {"cell": {"a": 3.931, "b": 4.866, "c": 8.479}, "sites": [["La", "1a", 0, 0, 0], ["La", "1b", 0, 0.5, 0.4556], ["Pd", "1c", 0.5, 0, 0.3034], ["In", "1c", 0.5, 0, 0.6284], ["In", "1d", 0.5, 0.5, 0.1467], ["In", "1d", 0.5, 0.5, 0.8079]], "relaxed_in": "r²SCAN", "starting_structure": "a calculated one from the Alexandria database"}, "values": {"filled_shells": {"La 5d": {"electrons_per_atom": 2.0, "centre_eV": -2.05, "lower_mark_eV": -5.7, "upper_mark_eV": -0.3}, "La 4f": {"electrons_per_atom": 0.1, "centre_eV": -1.35, "lower_mark_eV": -3.7, "upper_mark_eV": -0.2}, "Pd 4d": {"electrons_per_atom": 9.3, "centre_eV": -2.92, "lower_mark_eV": -3.5, "upper_mark_eV": -2.0}, "In 5s": {"electrons_per_atom": 1.1, "centre_eV": -5.75, "lower_mark_eV": -7.4, "upper_mark_eV": -2.5}, "In 5p": {"electrons_per_atom": 2.1, "centre_eV": -2.06, "lower_mark_eV": -5.5, "upper_mark_eV": -0.4}}, "states_at_the_fermi_level_per_eV_per_atom": 0.56, "mean_states_per_eV_per_atom_in_ranges_from_the_fermi_level": {"−1.5 to 0 eV": 0.64, "−0.3 to 0 eV": 0.56, "0 to 0.3 eV": 0.62, "0 to 1.5 eV": 0.61}, "shares_at_the_fermi_level_percent": {"La 5d": 49, "In 5p": 35, "Pd 4d": 5, "La 4f": 5, "In 5s": 2, "the rest": 4}, "states_at_the_fermi_level_per_eV_per_atom_of_its_element": {"La 5d": 0.82, "La 4f": 0.086, "Pd 4d": 0.18, "In 5s": 0.018, "In 5p": 0.39}}, "ground_state": {"method": "r²SCAN", "program": "our DFT code", "energy_above_hull_meV_per_atom": 41, "magnetic_order": "none"}, "notes_on_the_results": {"notes": ["Within 1.5 eV of the Fermi level the density of states, per eV and atom and averaged over about 0.1 eV, is highest (1.06) at the upper end of that range. Within 1.5 eV of the Fermi level it is lowest (0.48) at +0.75 eV."]}, "run_times": {"this_property": ["Our DFT code, r²SCAN single point with density of states (6 atoms, 315 k-points, 1,904-point k-mesh for the density of states): 17 s on 16 vCPUs (AMD EPYC)."]}}